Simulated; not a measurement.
{"formula": "YFePdSi2", "space_group": "I-4m2", "property": "magnetic ground state among collinear orders", "method": {"name": "r²SCAN", "program": "dft", "known_error": "On metals of V to Ni other than oxides and halides in our tests, it told rightly whether a magnet has a net moment or is an antiferromagnet in 82 of 96, made strong magnets' net moments 14% too large on average, and gave moments to 13 of 22 that have no magnetic order. Its competing phases and elements may have used any of our builds. Put on one zero, their energies agreed within 0.13 meV per atom in nine of ten, but about one magnetic run in fifty ended in another state."}, "notes": ["The moments are spins alone, and a site's is that within a sphere whose radius is about 0.4 of its atom's shortest bond.", "r²SCAN puts the magnetic metals Cr, Fe and Co too low in energy beside many of their compounds, so one that has been made can seem unstable, most of all where that element is among its competing phases.", "Plain r²SCAN's moments in the antiferromagnetic metals that we tested were about right where the measured ones are large, but 1 to 2 μB too high where those are about 2 μB or less. Plain r²SCAN also gives moments, small or large, to many metals that have no magnetic order."], "caution": "Some of these results are doubtful; see the notes after them.", "structure": {"cell": {"a": 4.083, "c": 9.801}, "sites": [["Y", "2a", 0, 0, 0], ["Fe", "2c", 0, 0.5, 0.25], ["Pd", "2d", 0, 0.5, 0.75], ["Si", "4e", 0, 0, 0.377]], "relaxed_in": "r²SCAN", "starting_structure": "a calculated one from the Open Quantum Materials Database"}, "values": {"magnetic_order": "antiferromagnetic", "kind_of_order_is_decided_in_this_method": true, "net_moment_μB_per_formula_unit": 0.0, "site_moments_μB": {"Fe": [2.3, -2.3]}, "list_of_orders": [{"order": "the ground state's order (spins opposed in all of the Fe–Fe pairs at 4.10 Å and half at 5.65 Å)", "energy_meV_per_magnetic_atom": -63}, {"order": "parallel spins", "energy_meV_per_magnetic_atom": 0}, {"order": "spins opposed in half of the Fe–Fe pairs at 4.10 Å and half at 5.65 Å", "energy_meV_per_magnetic_atom": 5.8}, {"order": "spins opposed in none of the Fe–Fe pairs at 4.10 Å and all at 5.65 Å", "energy_meV_per_magnetic_atom": 28}]}, "ground_state": {"method": "r²SCAN", "program": "dft", "energy_above_hull_meV_per_atom": 26}, "notes_on_the_results": {"notes": ["By their coarse meshes of k-points, the list's energies can be several meV off.", "Spins are opposed in all of the Fe–Fe pairs at 4.08 Å and in half at 5.69 Å. The spins form alternating (110) layers, 2.9 Å apart.", "This is the lowest state found from nine collinear starts. The list's distances and energies, per Fe, are from rougher runs with fewer k-points, on the structure relaxed from parallel spins. With the two compared states relaxed and with the full k-points, this state lies 68 meV per Fe below parallel spins. The list leaves out the state without moments, which lies at +316."]}}